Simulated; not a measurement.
{"formula": "BaMgZn2F8", "space_group": "P-1", "property": "effective masses", "method": {"name": "r²SCAN without spin–orbit coupling or phonons, as the bare bands' conductivity masses, averaged over each edge's carriers at 300 K", "program": "The DFT code and BoltzTraP2 26.3.1", "known_error": "We have no test on bands as narrow as its holes', whose masses depend strongly on the functional, and whose real carriers often hop as small polarons, while in our tests the electrons' masses of 12 semiconductors were 8% off HSE06's."}, "notes": ["A carrier's mass is the harmonic mean over directions.", "The distance to the next band is the least at one k-point, among the states within 0.1 eV of the edge.", "Coordinates of k are in the reciprocal axes of the conventional cell.", "The remaining notes are on the crystal's structure and ground state.", "The gap of a halide in r²SCAN is typically 25 to 35% too narrow, by our tests."], "structure": {"cell": {"a": 4.52, "b": 4.879, "c": 7.727, "alpha": 94.3, "beta": 92.53, "gamma": 93.65}, "sites": [["Ba", "1a", 0, 0, 0], ["Mg", "1b", 0, 0, 0.5], ["Zn", "2i", 0.4742, 0.5419, 0.6881], ["F", "2i", 0.1463, 0.2304, 0.3188], ["F", "2i", 0.1914, 0.2309, 0.7086], ["F", "2i", 0.3257, 0.7304, 0.4844], ["F", "2i", 0.4443, 0.7246, 0.9149]], "relaxed_in": "r²SCAN", "starting_structure": "a calculated one from the Alexandria database"}, "values": {"electron_mass_mₑ": 0.56, "electron_masses_by_direction_mₑ": {"at 23° from b": 0.53, "at 11° from [1−1−1]": 0.57, "at 23° from [101]": 0.59}, "electron_density_of_states_mass_mₑ": 0.56, "effective_density_of_conduction_states_at_300_K_per_cm3": 1e+19, "conduction_bottom_at": "Γ", "distance_to_the_next_conduction_band_eV": 1.88, "hole_mass_mₑ": 3.9, "hole_masses_by_direction_mₑ": {"at 10° from [110]": 1.8, "at 12° from [1−1−1]": 4.9, "at 6° from [1−11]": 48}, "hole_density_of_states_mass_mₑ": 6.1, "effective_density_of_valence_states_at_300_K_per_cm3": 3.8e+20, "valence_top_at": "zone-boundary point k = (0, 0.5, 0)", "distance_to_the_next_valence_band_eV": 0.02}, "ground_state": {"method": "r²SCAN", "program": "dft", "energy_above_hull_meV_per_atom": 97, "magnetic_order": "none"}, "run_times": {"this_property": ["r²SCAN single point with band energies, 5 runs (12 atoms, 60 k-points): from 9 s (bands at 163 k-points) to 17 s (bands at 320 k-points) on 16 vCPUs (AMD EPYC), summing to 57 s.", "BoltzTraP2, band interpolation and Boltzmann transport (12 atoms, 3 bands, 684 irreducible k-points): 17 s on 4 vCPUs (AMD EPYC).", "Together these used 16 vCPU-minutes."]}}